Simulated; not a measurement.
{"formula": "Bi2GeTe4", "space_group": "R-3m", "property": "spin–orbit splittings at the band edges", "method": {"name": "r²SCAN with spin–orbit coupling", "program": "dft", "known_error": "In our tests on 11 semiconductors with no atom heavier than tellurium, r²SCAN's split-off energies were typically 5% under the measured ones (in Carrier and Wei, arXiv:cond-mat/0403409), while its gaps are usually too narrow, and its spin splittings have had only one test against measurement (Sakano et al., arXiv:1205.3005)."}, "notes": ["The bands, and so the gap, were made self-consistent with spin–orbit coupling, with no atom moved.", "The remaining notes are on the crystal's structure and ground state.", "Without spin–orbit coupling, the gap in r²SCAN+rVV10 of a compound of Pb, Bi or Po can be far wider than the real one, as it is in PbTe and Bi₂Te₃.", "With spin–orbit coupling a gap in r²SCAN+rVV10 is usually too narrow, so it needn't be nearer the real one than the gap without."], "values": {"r²SCAN_gap_without_the_coupling_eV": 0.81, "r²SCAN_gap_with_the_coupling_eV": 0.0}, "measured": ["Measured: band gap 0.2 eV.", "Measured: band gap 0.2 eV (0 K)."], "structure": {"cell": {"a": 4.335, "c": 41.924}, "sites": [["Bi", "6c", 0, 0, 0.4225], ["Ge", "3a", 0, 0, 0], ["Te", "6c", 0, 0, 0.1308], ["Te", "6c", 0, 0, 0.294]], "relaxed_in": "r²SCAN+rVV10", "starting_structure": "a calculated one from the Materials Project"}, "ground_state": {"method": "r²SCAN+rVV10", "program": "dft", "energy_above_hull_meV_per_atom": 22, "magnetic_order": "none"}, "notes_on_the_results": {"notes": ["With the coupling any gap is under 0.05 eV in this functional, so there are no band edges to tell of."]}, "run_times": {"this_property": ["r²SCAN single point, 2 runs (7 atoms): 5 s (49 k-points) and 5 s (196 k-points) on 4 vCPUs.", "r²SCAN single point with band energies, 3 runs (7 atoms, 49 k-points): from 6 s (bands at 24 k-points) to 15 s (bands at 58 k-points) on 4 vCPUs (AMD EPYC), summing to 35 s.", "r²SCAN+SOC single point with band energies (7 atoms, 49 k-points, with a search for the band edges): 2.8 min on 16 vCPUs (Intel Xeon).", "Together these used 48 vCPU-minutes."]}}